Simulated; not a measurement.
{"formula": "AgBSe2", "space_group": "C2/m", "property": "Bader charges", "method": {"name": "r²SCAN+rVV10, with Bader's analysis of the density", "program": "our DFT code", "known_error": "In our tests on over 100 crystals, our DFT code's and VASP's mean charges of an element differed by 0.01 e in the median, and by about 0.3 e at most, in perchlorates, where our DFT code's match a calculation with all the electrons."}, "notes": ["A Bader charge is not an oxidation state: in a salt it's usually smaller, and in an alloy it also counts how the atoms share the space.", "Our own script averages the atoms' charges, and gives any maximum of the density on a bond between two like atoms of a non-metal or metalloid to those atoms.", "The remaining notes are on the crystal's structure and ground state.", "r²SCAN+rVV10 puts Cu's and Ag's filled d levels too high, so such a compound's gap is typically 0.6 to 1.1 eV too narrow, and can close."], "caution": "The crystal's structure or ground state is in some doubt; see the notes after the results.", "values": {"mean_charges_e": {"Ag": 0.36, "B": 0.91, "Se": -0.63}, "mean_basin_volumes_Å3": {"Ag": 23.1, "B": 7.9, "Se": 30.9}}, "structure": {"cell": {"a": 11.867, "b": 8.044, "c": 4.133, "beta": 102.74}, "sites": [["Ag", "4e", 0.25, 0.25, 0], ["B", "4i", 0.0965, 0, 0.4394], ["Se", "4h", 0, 0.1937, 0.5], ["Se", "4i", 0.2532, 0, 0.3834]], "relaxed_in": "r²SCAN+rVV10", "starting_structure": "a calculated one from the Alexandria database"}, "ground_state": {"method": "r²SCAN+rVV10", "program": "our DFT code", "energy_above_hull_meV_per_atom": 124, "magnetic_order": "none"}, "notes_on_the_results": {"notes": ["The basins leave out 3% of the cell, where the density is under 0.001 electrons per bohr³.", "The remaining notes are on the crystal's structure and ground state.", "The crystal's relaxation began in space group P1 with 8 atoms in the primitive cell, and ended within 0.03 Å of the higher symmetry of space group C2/m.", "Another structure of this formula, one built by analogy with a form of CuBSe₂, in space group I-42d, lies 78 meV per atom below the crystal."]}, "run_times": {"this_property": ["Our DFT code, r²SCAN+rVV10 single point with Bader charges (8 atoms, 225 k-points): 12 s on 16 vCPUs (AMD EPYC)."]}}